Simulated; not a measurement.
{"material": "amorphous Al₂O₃ on monolayer WSe₂", "family": "amorphous insulators on monolayer channels", "design": {"channel": "WSe2", "host": "Al", "guest": null, "share": 0.4, "nitrogen": 0}, "what": "one periodic stack of amorphous Al₂O₃ and monolayer WSe₂, with two interfaces", "formula": "Al58W12H8O91Se24", "method": "A stack is periodic, with one perfect trigonal prismatic sheet of 12 formula units between the two faces of a film of the insulator. The film was melted and quenched alone by the learned potential PET-MAD, with every mass set to 25 u, and four hydrogens on each face, which extra anions balance (two H₂O in an oxide). Restraints kept it within 21 Å, the anions apart, and each hydrogen on an anion near its face. That potential, with D3's dispersion, laid the sheet on the film and set the stack's height. Then r²SCAN+rVV10 relaxed its atoms for up to about eight steps at Γ, and r²SCAN at one other k-point lined up the sheet and the film's middle by the potentials at their atoms. The insulator's edges are medians over 6 cells of the glass alone, which PET-MAD quenched and r²SCAN relaxed. They are from PBE0 with 1/ε∞ of exact exchange, in one snapshot of PET-MAD's zero-point and 300 K vibrations. The sheet is cut from the 2H crystal, as r²SCAN+rVV10 relaxes that. Its edges are the free sheet's in HSE06, each moved as spin–orbit coupling moves r²SCAN's. The code is our DFT code, but for the crystal, the spin–orbit shifts and the glass's ε∞, which are VASP's.", "check_against_measurements": {"summary": "This method failed its check, against 20 barriers for holes by photoemission on MoS₂ and WS₂ of one or more layers. A change of insulator was 1.31 eV off (root mean square), where 0.5 was allowed and predicting no change gives 1.28. The values were 1.0 eV off, and the worst, one each of TiO₂ and ZnO, 2.5 eV. Three changes of channel on silica were 0.95 eV off, against 0.57. Six conduction edges by internal photoemission were from 0.4 eV too low to 1.4 eV too high. These figures are from before hydrogen was tethered to the anions in the melt. The channel's gap, which the barrier for electrons subtracts, is unchecked, as are the density, the permittivity and the bonds.", "properties": {}}, "caveats": ["The barriers rest on the dipoles of the film's faces, which the potential and the assumed amount of hydrogen set, and the standard errors leave that out. The potential feels no long-range field, and nothing keeps a film unpolarised. So a stack's barriers are for the film's middle, between faces whose own can differ by 2 eV. An insulator that is grown on a sheet may meet it quite differently, and its screening of the sheet's gap isn't included.", "A stack has a gap if r²SCAN gives it over 0.3 eV at its one k-point. The others are averaged in, and the mean is unsound if they are the majority.", "By our own rule, a cell is partly crystallised if its cations' strongest Bragg peak is over half a perfect crystal's. Glassy ones have 0.15 to 0.4 of it, and some lie between.", "The hybrid's gaps of these glasses can miss those of real films by about 2 eV either way. Silica's is 9.9 eV against a measured 8.9 (Afanas'ev and Stesmans, 2000).", "The quick quench leaves defects in some films, such as molecules of water, or silicon with under four anions."], "this_stack": {"electron_barrier_ev": 1.765, "hole_barrier_ev": 3.722, "r2scan_gap_at_one_k_point_ev": 2.283}, "mean_of_all_stacks": {"electron_barrier_ev": 1.333, "hole_barrier_ev": 4.154, "percent_with_a_gap": 100.0}, "partly_crystallised": false, "strongest_bragg_peak_of_the_cations": 0.326, "closest_pair_across_without_hydrogen": {"atoms": "Se–O", "angstrom": 3.01}, "hydrogens_on_no_anion": 0, "quench_ps": 14.4, "structure_from_learned_potential": {"lattice_angstrom": [[11.424, 0.0, 0.0], [-5.712, 9.894, 0.0], [0.0, 0.0, 25.053]], "sites_fractional": [["W", 0.1601, 0.6337, 0.0609], ["Se", 0.8217, 0.2966, 0.9955], ["Se", 0.8253, 0.2996, 0.1278], ["W", 0.325, 0.9663, 0.0617], ["Se", 0.9911, 0.6342, 0.9962], ["Se", 0.9905, 0.6327, 0.126], ["W", 0.1583, 0.1326, 0.0611], ["Se", 0.8242, 0.7999, 0.9948], ["Se", 0.8239, 0.7998, 0.1282], ["W", 0.3275, 0.4661, 0.0604], ["Se", 0.9907, 0.1314, 0.9946], ["Se", 0.9914, 0.1329, 0.1275], ["W", 0.4912, 0.7995, 0.0616], ["Se", 0.1583, 0.4655, 0.9947], ["Se", 0.1591, 0.4632, 0.1248], ["W", 0.4911, 0.2988, 0.0615], ["Se", 0.1588, 0.9661, 0.9949], ["Se", 0.1583, 0.9668, 0.128], ["W", 0.6576, 0.6331, 0.0615], ["Se", 0.3256, 0.2986, 0.9943], ["Se", 0.3248, 0.2993, 0.1275], ["W", 0.824, 0.9659, 0.0616], ["Se", 0.4927, 0.6341, 0.9944], ["Se", 0.491, 0.6328, 0.1278], ["W", 0.6563, 0.1315, 0.0623], ["Se", 0.3255, 0.8002, 0.9948], ["Se", 0.3243, 0.799, 0.128], ["W", 0.8221, 0.4643, 0.0613], ["Se", 0.4915, 0.1324, 0.9952], ["Se", 0.4901, 0.1323, 0.1287], ["W", 0.9909, 0.802, 0.0615], ["Se", 0.6574, 0.466, 0.9949], ["Se", 0.6573, 0.4661, 0.1278], ["W", 0.9897, 0.297, 0.0605], ["Se", 0.6577, 0.9663, 0.9952], ["Se", 0.6572, 0.9652, 0.1286], ["Al", 0.1027, 0.2092, 0.7091], ["O", 0.3759, 0.6052, 0.4594], ["Al", 0.7492, 0.5082, 0.7884], ["Al", 0.6038, 0.1968, 0.8137], ["O", 0.106, 0.0358, 0.5512], ["O", 0.9745, 0.3745, 0.7878], ["O", 0.7051, 0.6907, 0.6562], ["Al", 0.2729, 0.7253, 0.6825], ["O", 0.6247, 0.3557, 0.4069], ["O", 0.4803, 0.9029, 0.7986], ["O", 0.9903, 0.9125, 0.4743], ["Al", 0.954, 0.6196, 0.4183], ["O", 0.8528, 0.1214, 0.6096], ["Al", 0.1474, 0.008, 0.8052], ["O", 0.669, 0.9765, 0.2933], ["O", 0.4991, 0.1993, 0.6726], ["O", 0.3466, 0.6254, 0.6605], ["Al", 0.9587, 0.4429, 0.5114], ["O", 0.5285, 0.0154, 0.5959], ["Al", 0.7039, 0.6432, 0.3312], ["O", 0.9706, 0.9063, 0.8292], ["O", 0.0383, 0.5756, 0.4633], ["O", 0.5487, 0.1812, 0.5032], ["Al", 0.5101, 0.3969, 0.3704], ["O", 0.0404, 0.2235, 0.5494], ["O", 0.2221, 0.0578, 0.4272], ["Al", 0.3764, 0.6181, 0.5913], ["Al", 0.9308, 0.8328, 0.4115], ["O", 0.7243, 0.3688, 0.8296], ["Al", 0.4828, 0.0169, 0.5221], ["O", 0.0448, 0.7486, 0.5523], ["O", 0.6937, 0.2065, 0.7541], ["O", 0.4818, 0.7564, 0.3687], ["O", 0.9785, 0.737, 0.2502], ["O", 0.1173, 0.5827, 0.2243], ["O", 0.8079, 0.0585, 0.7983], ["O", 0.1074, 0.1276, 0.6472], ["Al", 0.9083, 0.2909, 0.6357], ["Al", 0.2177, 0.8103, 0.5653], ["O", 0.5191, 0.6744, 0.7368], ["O", 0.3982, 0.7649, 0.2681], ["O", 0.4272, 0.4087, 0.6896], ["O", 0.3281, 0.4497, 0.5726], ["Al", 0.4634, 0.8786, 0.4099], ["Al", 0.4244, 0.0288, 0.6459], ["Al", 0.4705, 0.6155, 0.4014], ["O", 0.2127, 0.4806, 0.2968], ["Al", 0.4271, 0.3706, 0.5441], ["O", 0.7937, 0.0185, 0.5009], ["O", 0.2375, 0.1089, 0.8574], ["Al", 0.6807, 0.0294, 0.6311], ["O", 0.8933, 0.298, 0.4674], ["O", 0.3792, 0.4447, 0.3737], ["Al", 0.077, 0.4489, 0.734], ["O", 0.6498, 0.9986, 0.4013], ["O", 0.893, 0.2063, 0.3643], ["Al", 0.6349, 0.7102, 0.792], ["Al", 0.1422, 0.0964, 0.4807], ["O", 0.4031, 0.2222, 0.346], ["O", 0.8867, 0.464, 0.3796], ["Al", 0.4795, 0.7418, 0.5048], ["O", 0.1886, 0.8839, 0.7805], ["Al", 0.7421, 0.5194, 0.5637], ["Al", 0.0589, 0.7117, 0.7591], ["Al", 0.7025, 0.7617, 0.5904], ["Al", 0.7963, 0.1369, 0.7387], ["O", 0.8419, 0.435, 0.2759], ["Al", 0.9754, 0.0741, 0.5919], ["O", 0.9526, 0.2178, 0.7026], ["O", 0.6401, 0.8565, 0.6259], ["O", 0.0757, 0.7951, 0.4007], ["O", 0.334, 0.7234, 0.5527], ["Al", 0.9804, 0.1194, 0.3837], ["O", 0.8615, 0.9449, 0.3947], ["O", 0.8802, 0.738, 0.345], ["Al", 0.0561, 0.805, 0.3219], ["Al", 0.0015, 0.5622, 0.6235], ["Al", 0.2393, 0.6384, 0.2822], ["Al", 0.8923, 0.968, 0.7838], ["O", 0.6121, 0.5881, 0.3969], ["O", 0.6331, 0.7574, 0.4628], ["O", 0.3582, 0.2352, 0.5942], ["O", 0.6447, 0.4672, 0.3189], ["O", 0.9689, 0.4472, 0.8963], ["Al", 0.9595, 0.8373, 0.5385], ["O", 0.6498, 0.8155, 0.8442], ["Al", 0.803, 0.6205, 0.679], ["O", 0.8782, 0.8952, 0.5861], ["O", 0.2785, 0.2755, 0.4993], ["Al", 0.2057, 0.5864, 0.4516], ["O", 0.5805, 0.4323, 0.593], ["Al", 0.2493, 0.9052, 0.4345], ["O", 0.6621, 0.5822, 0.8075], ["O", 0.789, 0.4408, 0.5131], ["O", 0.1323, 0.9762, 0.3224], ["Al", 0.4656, 0.1063, 0.3348], ["Al", 0.9555, 0.3621, 0.402], ["Al", 0.2145, 0.3935, 0.351], ["O", 0.9314, 0.5944, 0.8041], ["O", 0.737, 0.2257, 0.652], ["O", 0.7653, 0.6784, 0.539], ["O", 0.5166, 0.9038, 0.4829], ["O", 0.4408, 0.1201, 0.7899], ["O", 0.1107, 0.6799, 0.3107], ["O", 0.9576, 0.7153, 0.7096], ["O", 0.5358, 0.6792, 0.5583], ["O", 0.2826, 0.7607, 0.4291], ["Al", 0.6325, 0.9515, 0.8281], ["O", 0.1668, 0.7015, 0.6279], ["O", 0.372, 0.9036, 0.6987], ["O", 0.166, 0.6408, 0.7387], ["Al", 0.1953, 0.3592, 0.5269], ["O", 0.0688, 0.0813, 0.76], ["O", 0.1397, 0.2102, 0.3515], ["Al", 0.6786, 0.6254, 0.4697], ["Al", 0.3812, 0.5228, 0.7075], ["O", 0.5634, 0.4507, 0.4932], ["O", 0.8376, 0.664, 0.4427], ["O", 0.6508, 0.2041, 0.3337], ["O", 0.4065, 0.0251, 0.2753], ["O", 0.6849, 0.9904, 0.7022], ["Al", 0.473, 0.3301, 0.6447], ["Al", 0.9268, 0.1751, 0.4946], ["Al", 0.6332, 0.3377, 0.4761], ["O", 0.0428, 0.1668, 0.4494], ["O", 0.3005, 0.9292, 0.5086], ["O", 0.2028, 0.3964, 0.7246], ["Al", 0.727, 0.9309, 0.4429], ["O", 0.7735, 0.8305, 0.7475], ["O", 0.4035, 0.9912, 0.3905], ["O", 0.1385, 0.4659, 0.5065], ["Al", 0.6678, 0.2851, 0.6988], ["O", 0.2687, 0.9678, 0.6135], ["O", 0.6273, 0.706, 0.2929], ["O", 0.6417, 0.1011, 0.863], ["Al", 0.2286, 0.1172, 0.3596], ["O", 0.7189, 0.4568, 0.7179], ["Al", 0.3762, 0.9524, 0.7702], ["Al", 0.7176, 0.0925, 0.3424], ["O", 0.1333, 0.4476, 0.3993], ["O", 0.8455, 0.5597, 0.6211], ["Al", 0.5519, 0.8049, 0.2988], ["Al", 0.9109, 0.4392, 0.833], ["Al", 0.2135, 0.0852, 0.6053], ["O", 0.9587, 0.418, 0.5811], ["Al", 0.9892, 0.5895, 0.26], ["Al", 0.66, 0.8117, 0.6933], ["O", 0.9925, 0.4488, 0.6751], ["Al", 0.7285, 0.3822, 0.3444], ["H", 0.4117, 0.9445, 0.2676], ["H", 0.1144, 0.5107, 0.2031], ["H", 0.9114, 0.7534, 0.2344], ["H", 0.7851, 0.3791, 0.2472], ["H", 0.9241, 0.8246, 0.8497], ["H", 0.1882, 0.1286, 0.8835], ["H", 0.9598, 0.5079, 0.9201], ["H", 0.7154, 0.155, 0.8871]]}, "structure_after_r2scan": {"lattice_angstrom": [[11.424, 0.0, 0.0], [-5.712, 9.894, 0.0], [0.0, 0.0, 25.053]], "sites_fractional": [["W", 0.1157, 0.575, 0.0621], ["Se", 0.7787, 0.2386, 0.9964], ["Se", 0.7803, 0.2401, 0.1292], ["W", 0.2813, 0.9083, 0.0617], ["Se", 0.9475, 0.5766, 0.9972], ["Se", 0.9465, 0.5743, 0.1281], ["W", 0.1144, 0.0748, 0.062], ["Se", 0.7806, 0.7415, 0.9956], ["Se", 0.7804, 0.7418, 0.1294], ["W", 0.2826, 0.4079, 0.0621], ["Se", 0.9472, 0.0742, 0.9952], ["Se", 0.9476, 0.0742, 0.1289], ["W", 0.4484, 0.7413, 0.0619], ["Se", 0.1153, 0.4074, 0.9956], ["Se", 0.1148, 0.4061, 0.1277], ["W", 0.4477, 0.2404, 0.0622], ["Se", 0.1139, 0.9081, 0.9953], ["Se", 0.1158, 0.9095, 0.1289], ["W", 0.6145, 0.5744, 0.0624], ["Se", 0.2817, 0.2413, 0.9954], ["Se", 0.2813, 0.2407, 0.1289], ["W", 0.7806, 0.908, 0.0623], ["Se", 0.4486, 0.5744, 0.9953], ["Se", 0.448, 0.575, 0.1292], ["W", 0.6127, 0.0729, 0.0627], ["Se", 0.2813, 0.741, 0.995], ["Se", 0.2831, 0.7431, 0.128], ["W", 0.7791, 0.4064, 0.0624], ["Se", 0.448, 0.0745, 0.9952], ["Se", 0.4465, 0.0735, 0.1294], ["W", 0.9474, 0.7434, 0.0627], ["Se", 0.6141, 0.4076, 0.9955], ["Se", 0.6134, 0.407, 0.1293], ["W", 0.947, 0.2401, 0.0621], ["Se", 0.6145, 0.9082, 0.9954], ["Se", 0.6136, 0.9068, 0.1294], ["Al", 0.1152, 0.2236, 0.7091], ["O", 0.3873, 0.6206, 0.4591], ["Al", 0.7605, 0.5235, 0.7888], ["Al", 0.6082, 0.2077, 0.8134], ["O", 0.1174, 0.0513, 0.5509], ["O", 0.9782, 0.3831, 0.7851], ["O", 0.7177, 0.7063, 0.6563], ["Al", 0.2821, 0.7389, 0.6827], ["O", 0.6358, 0.371, 0.4066], ["O", 0.4909, 0.9195, 0.7992], ["O", 0.0022, 0.9274, 0.4738], ["Al", 0.9639, 0.6342, 0.4176], ["O", 0.8632, 0.1356, 0.6088], ["Al", 0.1588, 0.022, 0.806], ["O", 0.6777, 0.9901, 0.2931], ["O", 0.5104, 0.2145, 0.672], ["O", 0.3571, 0.64, 0.6606], ["Al", 0.9691, 0.4586, 0.5108], ["O", 0.5399, 0.0304, 0.5961], ["Al", 0.7138, 0.6572, 0.3304], ["O", 0.9818, 0.922, 0.8294], ["O", 0.0483, 0.5891, 0.4619], ["O", 0.5598, 0.1969, 0.5036], ["Al", 0.5205, 0.4111, 0.3701], ["O", 0.0521, 0.2393, 0.549], ["O", 0.2323, 0.0721, 0.4264], ["Al", 0.3879, 0.6336, 0.5911], ["Al", 0.9428, 0.8483, 0.4108], ["O", 0.7272, 0.3801, 0.8282], ["Al", 0.4932, 0.0318, 0.5221], ["O", 0.0558, 0.7633, 0.5517], ["O", 0.6997, 0.2166, 0.7542], ["O", 0.4907, 0.7705, 0.3681], ["O", 0.9848, 0.746, 0.2489], ["O", 0.1233, 0.5846, 0.2237], ["O", 0.8202, 0.0744, 0.7981], ["O", 0.1191, 0.1424, 0.647], ["Al", 0.92, 0.305, 0.635], ["Al", 0.2285, 0.8249, 0.5649], ["O", 0.5307, 0.6894, 0.7368], ["O", 0.4072, 0.778, 0.2666], ["O", 0.4386, 0.4239, 0.6889], ["O", 0.3402, 0.4656, 0.5719], ["Al", 0.4738, 0.8929, 0.4097], ["Al", 0.4354, 0.0434, 0.6461], ["Al", 0.482, 0.631, 0.401], ["O", 0.2259, 0.4946, 0.2964], ["Al", 0.4384, 0.3857, 0.5434], ["O", 0.8055, 0.0339, 0.5002], ["O", 0.2492, 0.1185, 0.8589], ["Al", 0.6924, 0.0444, 0.6315], ["O", 0.9043, 0.3134, 0.4669], ["O", 0.3902, 0.4592, 0.374], ["Al", 0.0876, 0.4619, 0.7336], ["O", 0.6606, 0.0125, 0.4008], ["O", 0.9038, 0.221, 0.3639], ["Al", 0.6471, 0.7268, 0.7923], ["Al", 0.1532, 0.1111, 0.4803], ["O", 0.4136, 0.2362, 0.3458], ["O", 0.8971, 0.4789, 0.3787], ["Al", 0.4903, 0.7575, 0.5046], ["O", 0.1973, 0.8947, 0.7819], ["Al", 0.755, 0.536, 0.5638], ["Al", 0.0679, 0.7223, 0.7614], ["Al", 0.714, 0.777, 0.5905], ["Al", 0.8099, 0.155, 0.7389], ["O", 0.85, 0.4462, 0.2754], ["Al", 0.9866, 0.0892, 0.5914], ["O", 0.9652, 0.2317, 0.7017], ["O", 0.6514, 0.8713, 0.6262], ["O", 0.0863, 0.8088, 0.4], ["O", 0.3461, 0.7398, 0.5529], ["Al", 0.992, 0.1346, 0.3832], ["O", 0.8738, 0.9601, 0.3942], ["O", 0.8899, 0.751, 0.3443], ["Al", 0.0647, 0.817, 0.3202], ["Al", 0.0128, 0.5759, 0.623], ["Al", 0.2485, 0.6504, 0.2806], ["Al", 0.9046, 0.984, 0.7842], ["O", 0.6235, 0.6037, 0.3962], ["O", 0.6439, 0.7727, 0.4623], ["O", 0.3694, 0.2506, 0.5937], ["O", 0.6543, 0.4811, 0.3184], ["O", 0.9419, 0.4041, 0.8953], ["Al", 0.971, 0.8526, 0.5381], ["O", 0.6611, 0.8322, 0.8441], ["Al", 0.8139, 0.6346, 0.6795], ["O", 0.8896, 0.9101, 0.5856], ["O", 0.2892, 0.2903, 0.4991], ["Al", 0.2166, 0.6009, 0.4511], ["O", 0.5925, 0.4478, 0.5924], ["Al", 0.2593, 0.9191, 0.434], ["O", 0.6752, 0.5994, 0.8075], ["O", 0.7996, 0.457, 0.5126], ["O", 0.142, 0.9888, 0.3218], ["Al", 0.477, 0.121, 0.3348], ["Al", 0.9662, 0.3774, 0.4015], ["Al", 0.2259, 0.4077, 0.3508], ["O", 0.9421, 0.6021, 0.8066], ["O", 0.7499, 0.2408, 0.6531], ["O", 0.7765, 0.6936, 0.5387], ["O", 0.5272, 0.9192, 0.4828], ["O", 0.4458, 0.1328, 0.7884], ["O", 0.1202, 0.6928, 0.3084], ["O", 0.9648, 0.7263, 0.7127], ["O", 0.5477, 0.6958, 0.5581], ["O", 0.2931, 0.7754, 0.4292], ["Al", 0.6445, 0.9686, 0.8281], ["O", 0.1772, 0.7163, 0.6279], ["O", 0.3816, 0.9173, 0.6988], ["O", 0.1758, 0.6536, 0.7392], ["Al", 0.2069, 0.3751, 0.5264], ["O", 0.0815, 0.0958, 0.7602], ["O", 0.1508, 0.2246, 0.351], ["Al", 0.6897, 0.6407, 0.4692], ["Al", 0.393, 0.5379, 0.7076], ["O", 0.5733, 0.4663, 0.4924], ["O", 0.8486, 0.6796, 0.4422], ["O", 0.6614, 0.2182, 0.3339], ["O", 0.4188, 0.0412, 0.2751], ["O", 0.6986, 0.0068, 0.7023], ["Al", 0.4849, 0.3457, 0.6439], ["Al", 0.9381, 0.1908, 0.4943], ["Al", 0.6435, 0.353, 0.4758], ["O", 0.0536, 0.1819, 0.449], ["O", 0.3113, 0.9446, 0.5084], ["O", 0.2149, 0.4113, 0.725], ["Al", 0.7384, 0.9457, 0.4424], ["O", 0.7853, 0.8469, 0.7478], ["O", 0.414, 0.0054, 0.3901], ["O", 0.1497, 0.4819, 0.5064], ["Al", 0.6781, 0.2989, 0.6993], ["O", 0.2802, 0.983, 0.6133], ["O", 0.6357, 0.7195, 0.2927], ["O", 0.6545, 0.1179, 0.8625], ["Al", 0.2388, 0.1306, 0.3586], ["O", 0.7301, 0.4708, 0.7181], ["Al", 0.3841, 0.9648, 0.7705], ["Al", 0.7284, 0.107, 0.342], ["O", 0.1441, 0.4619, 0.3988], ["O", 0.858, 0.5758, 0.6214], ["Al", 0.5602, 0.8184, 0.298], ["Al", 0.9108, 0.4394, 0.8323], ["Al", 0.2248, 0.1002, 0.6051], ["O", 0.9672, 0.4318, 0.5803], ["Al", 0.9974, 0.5995, 0.2578], ["Al", 0.6723, 0.8281, 0.6935], ["O", 0.0073, 0.4631, 0.6739], ["Al", 0.7386, 0.3965, 0.3437], ["H", 0.4235, 0.961, 0.2663], ["H", 0.1141, 0.5036, 0.2073], ["H", 0.9174, 0.7614, 0.2326], ["H", 0.7934, 0.3885, 0.247], ["H", 0.9375, 0.8494, 0.8547], ["H", 0.206, 0.1472, 0.8844], ["H", 0.9101, 0.4375, 0.9238], ["H", 0.7334, 0.1768, 0.8838]]}, "definitions": "The barrier for holes is the channel's valence edge less the insulator's, and that for electrons is the insulator's conduction edge less the channel's. By our own rule, the glass's valence edge passes over one filled level for every 20 anions, which in oxides usually puts it 0.2 to 0.7 eV under the highest, and with nitrogen can put it further. Its conduction edge passes over up to as many empty levels that are spread over fewer than ten atoms.", "run_times": ["r²SCAN and HSE06 on the channel in our DFT code, 2 runs (3 to 12 atoms): 24 to 45 s each on 16 vCPUs (AMD EPYC, Intel Xeon).", "melt, quench and vibrations of the glass with PET-MAD, 6 runs (125 atoms): 1,840 to 2,189 s each on 4 vCPUs (Intel Xeon).", "r²SCAN relaxation of the glass in our DFT code, 6 runs (125 atoms): 111 to 282 s each on 16 vCPUs (AMD EPYC, Intel Xeon).", "levels of the glass in our DFT code, once with HSE06 and twice with dielectric-dependent PBE0, 6 runs (125 atoms): 141 to 354 s each on 16 vCPUs (AMD EPYC, Intel Xeon).", "melt and quench of the film with PET-MAD, 16 runs (157 atoms): 1,715 to 5,771 s each on 4 vCPUs (AMD EPYC).", "relaxation of the sheet on the film with PET-MAD and D3, 16 runs (193 atoms): 597 to 921 s each on 4 vCPUs (AMD EPYC).", "r²SCAN+rVV10 relaxation of the stack in our DFT code, 16 runs (193 atoms): 70 to 779 s each on 16 vCPUs (AMD EPYC, Intel Xeon)."]}